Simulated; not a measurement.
{"formula": "Al(SO4)(OH)", "space_group": "C2/c", "property": "Seebeck coefficient against doping and temperature", "of": {"carriers": "holes"}, "method": {"name": "Boltzmann equation at a constant relaxation time, on HSE06's bands with spin–orbit coupling, as our own script fitted them to its levels and r²SCAN's", "program": "The DFT code and BoltzTraP2 26.3.1", "known_error": "In our only tests with gaps over 1 eV in r²SCAN, on three oxides and TiCoSb, whose gaps reach 2.2 eV, it fell short of all 14 measured coefficients, typically by a third."}, "notes": ["BoltzTraP2 interpolated the bands from 280 k-points that symmetry leaves distinct, and misses further points near the edges by about 1 meV.", "Each mass is that of one parabolic band with as many holes and the same conductivity or Seebeck coefficient.", "The values without an axis are for grains of all orientations side by side. In so low a symmetry the axes are the conductivity's principal ones, which are found anew at each doping and temperature.", "While one sign of carrier conducts, the coefficient depends on how the relaxation time changes with energy, and not on its length. The second set of values has scattering in proportion to the density of states, which in doped crystals missed measurements by more, nearly always falling short, and sometimes had the wrong sign.", "Doping only moves the Fermi level in the static crystal's bands, which is crude at 10²¹ per cm³. Phonon drag and polarons are left out, and whether the crystal can be so doped or so heated isn't calculated.", "The remaining notes are on the crystal's structure and ground state.", "The gap in r²SCAN is typically 20 to 30% too narrow, by our tests."], "caution": "Some of these results are doubtful; see the notes after them.", "structure": {"cell": {"a": 7.116, "b": 7.056, "c": 7.016, "beta": 119.27}, "sites": [["Al", "4a", 0, 0, 0], ["H", "4e", 0, 0.2222, 0.25], ["S", "4e", 0, 0.6234, 0.25], ["O", "4e", 0, 0.0853, 0.25], ["O", "8f", 0.0021, 0.2562, 0.5791], ["O", "8f", 0.1881, 0.502, 0.8457]], "relaxed_in": "r²SCAN", "starting_structure": "a calculated one from the Materials Project"}, "values": {"net_doping_per_cm3": [1e+18, 1e+19, 1e+20, 1e+21], "seebeck_coefficient_microvolt_per_K": {"300 K": [709, 511, 314, 132], "600 K": [780, 581, 383, 188], "900 K": [814, 615, 417, 219]}, "seebeck_coefficient_with_scattering_by_density_of_states_microvolt_per_K": {"300 K": [659, 461, 266, 100], "600 K": [744, 546, 348, 158], "900 K": [786, 587, 389, 194]}, "seebeck_coefficient_by_axis_microvolt_per_K": {"best conducting": {"300 K": [711, 513, 316, 134], "600 K": [778, 580, 382, 185], "900 K": [809, 611, 413, 214]}, "second": {"300 K": [723, 525, 328, 144], "600 K": [793, 595, 396, 200], "900 K": [826, 628, 429, 231]}, "third": {"300 K": [686, 488, 291, 109], "600 K": [764, 566, 368, 177], "900 K": [810, 612, 414, 220]}}, "conductivity_over_relaxation_time_1e18_per_ohm_m_s": {"300 K": [0.011, 0.11, 1.1, 9.8], "600 K": [0.0089, 0.089, 0.89, 8.4], "900 K": [0.0075, 0.075, 0.74, 7.0]}, "conductivity_over_relaxation_time_by_axis_1e18_per_ohm_m_s": {"best conducting": {"300 K": [0.019, 0.19, 1.9, 18], "600 K": [0.016, 0.16, 1.6, 15], "900 K": [0.013, 0.13, 1.3, 12]}, "second": {"300 K": [0.0067, 0.067, 0.67, 6.7], "600 K": [0.0063, 0.063, 0.63, 6.1], "900 K": [0.0056, 0.056, 0.56, 5.4]}, "third": {"300 K": [0.0062, 0.062, 0.6, 4.9], "600 K": [0.0044, 0.044, 0.43, 3.9], "900 K": [0.0035, 0.035, 0.35, 3.2]}}, "fermi_level_below_the_valence_band_top_eV": {"300 K": [-0.15, -0.09, -0.03, 0.05], "600 K": [-0.36, -0.24, -0.12, 0.02], "900 K": [-0.58, -0.4, -0.22, -0.03]}, "conductivity_mass_in_electron_masses": {"300 K": [2.7, 2.7, 2.7, 2.9], "600 K": [3.2, 3.2, 3.2, 3.4], "900 K": [3.8, 3.8, 3.8, 4.0]}, "seebeck_mass_in_electron_masses": {"300 K": [5.3, 5.3, 5.3, 5.1], "600 K": [4.6, 4.6, 4.6, 4.3], "900 K": [4.0, 4.0, 4.0, 3.8]}, "highest_power_factor_over_relaxation_time_1e10_W_per_m_K2_s": {"300 K": 18, "600 K": 29, "900 K": 34}, "doping_at_that_power_factor_per_cm3": {"300 K": 7e+20, "600 K": 1e+21, "900 K": 1e+21}, "seebeck_coefficient_at_that_power_factor_microvolt_per_K": {"300 K": 157, "600 K": 188, "900 K": 219}, "gap_of_these_bands_eV": 8.11}, "ground_state": {"method": "r²SCAN", "program": "dft", "energy_above_hull_meV_per_atom": 0, "magnetic_order": "none"}, "notes_on_the_results": {"notes": ["The bands are r²SCAN's, corrected by a fit to HSE06's own levels at 46 k-points. Near the edges the fit misses a point that is left out of it by about 2 meV, on average.", "The bands have a gap of 8.11 eV, against a gap of 6.85 eV in r²SCAN with spin–orbit coupling.", "Within 0.3 eV of their top, the valence bands have maxima at the zone-boundary point k = (0.5, 0.5, 0) (2 valleys), at Γ (one valley, 0.12 eV lower) and at the zone-boundary point k = (0, 0, 0.5) (one valley, 0.23 eV lower). Here k is in the reciprocal axes of the conventional cell. Valleys with a barrier of under 15 meV between them count as one.", "The highest power factor is sought among the dopings of 10¹⁷ to 10²¹ per cm³ that give the coefficient the carriers' own sign, and leave the Fermi level within 0.5 eV of the gap. At 600 and 900 K it is still rising at one of those limits."]}, "run_times": {"this_property": ["r²SCAN+SOC single point with band energies, 5 runs (16 atoms, 64 k-points): from 13 s (bands at 42 k-points) to 36 s (bands at 104 k-points) on 16 vCPUs (Intel Xeon), summing to 1.8 min.", "Gaussian-process model of a hybrid's correction to the bands, 3 runs: 1 to 2 s each on 4 vCPUs (AMD EPYC), summing to 4 s.", "HSE06+SOC single point with band energies, 2 runs (16 atoms, 45 k-points, light settings): 61 s (bands at 18 k-points) and 61 s (bands at 13 k-points) on 16 vCPUs (Intel Xeon).", "BoltzTraP2, band interpolation and Boltzmann transport (16 atoms, 8 bands, 280 irreducible k-points): 6 s on 4 vCPUs (AMD EPYC).", "BoltzTraP2, band interpolation and search for valleys (16 atoms, 8 bands, 280 irreducible k-points): 4 s on 4 vCPUs (AMD EPYC).", "Together these used 61 vCPU-minutes."]}}